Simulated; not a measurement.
{"formula": "C15H12Cl2N2O2", "space_group": "P-1", "property": "spin–orbit splittings at the band edges", "method": {"name": "r²SCAN with spin–orbit coupling", "program": "dft", "known_error": "In our tests on 11 semiconductors with no atom heavier than tellurium, r²SCAN's split-off energies were typically 5% under the measured ones (in Carrier and Wei, arXiv:cond-mat/0403409), while its gaps are usually too narrow, and its spin splittings have had only one test against measurement (Sakano et al., arXiv:1205.3005)."}, "notes": ["The bands, and so the gap, were made self-consistent with spin–orbit coupling, with no atom moved.", "The crystal has an inversion, which with time reversal keeps every level twofold, so no band's spins are split.", "Coordinates of k are in the reciprocal axes of the conventional cell.", "The remaining notes are on the crystal's structure and ground state.", "In a crystal of molecules, the gap in r²SCAN+rVV10 was typically 35 to 45% narrower than by G₀W₀ in our tests."], "values": {"r²SCAN_gap_without_the_coupling_eV": 2.72, "r²SCAN_gap_with_the_coupling_eV": 2.72, "valence_top_at": "near k = (0.5, 0, 0.42)", "conduction_bottom_at": "near k = (0.42, 0, 0.25)", "valence_spin_splitting_meV": 0, "valence_spin_splitting_coefficient_α_eV_Å": 0, "conduction_spin_splitting_meV": 0, "conduction_spin_splitting_coefficient_α_eV_Å": 0}, "structure": {"cell": {"a": 7.079, "b": 7.78, "c": 13.465, "alpha": 79.33, "beta": 78.22, "gamma": 70.57}, "sites": [["C", "2i", 0.1063, 0.0946, 0.1963], ["C", "2i", 0.1142, 1.0006, 0.117], ["C", "2i", 0.1322, 0.1238, 0.3704], ["C", "2i", 0.1551, 1.0033, 0.2915], ["C", "2i", 0.1695, 0.8098, 0.1326], ["C", "2i", 0.2158, 0.8091, 0.3053], ["C", "2i", 0.2194, 0.7143, 0.2263], ["C", "2i", 0.2366, 0.306, 0.6954], ["C", "2i", 0.2421, 0.3862, 0.7776], ["C", "2i", 0.2924, 0.0333, 0.6091], ["C", "2i", 0.3001, 0.1147, 0.6961], ["C", "2i", 0.3072, 0.5264, 0.4173], ["C", "2i", 0.3089, 0.2734, 0.8646], ["C", "2i", 0.3664, 0.007, 0.7854], ["C", "2i", 0.3709, 0.0836, 0.8697], ["H", "2i", 0.0637, 0.243, 0.1859], ["H", "2i", 0.0758, 0.0761, 0.044], ["H", "2i", 0.1745, 0.7335, 0.0718], ["H", "2i", 0.1785, 0.4858, 0.4089], ["H", "2i", 0.1771, 0.3931, 0.6293], ["H", "2i", 0.192, 0.5341, 0.7742], ["H", "2i", 0.2577, 0.5661, 0.2383], ["H", "2i", 0.281, 0.899, 0.4625], ["H", "2i", 0.3345, 0.4901, 0.4961], ["H", "2i", 0.3477, 0.8834, 0.6138], ["H", "2i", 0.4219, -0.0047, 0.9373], ["H", "2i", 0.4426, 0.4583, 0.3664], ["O", "2i", 0.0396, 0.2886, 0.3594], ["O", "2i", 0.2661, 0.7214, 0.3974], ["N", "2i", 0.2206, 0.1335, 0.5297], ["N", "2i", 0.224, 0.0389, 0.4544], ["Cl", "2i", 0.3144, 0.3706, 0.9695], ["Cl", "2i", 0.4429, 0.7687, 0.7963]], "relaxed_in": "r²SCAN+rVV10", "starting_structure": "a measured one from the Crystallography Open Database"}, "ground_state": {"method": "r²SCAN+rVV10", "program": "dft", "energy_above_hull_meV_per_atom": 336, "magnetic_order": "none"}, "notes_on_the_results": {"notes": ["Without the coupling, neither edge is a threefold level that lies clear of the other bands, so no split-off energy is given.", "The remaining notes are on the crystal's structure and ground state.", "Its volume ends 7% smaller than in the measured structure from which it began. The calculation leaves out thermal and zero-point expansion."]}, "run_times": {"this_property": ["r²SCAN single point, 2 runs (66 atoms): 5 s (18 k-points) and 14 s (60 k-points) on 16 vCPUs (AMD EPYC).", "r²SCAN single point with band energies, 2 runs (66 atoms, 18 k-points): 20 s (bands at 60 k-points) and 23 s (bands at 96 k-points) on 16 vCPUs (AMD EPYC).", "r²SCAN+SOC single point with band energies (66 atoms, 18 k-points, with a search for the band edges over many further k-points): 33 s on 16 vCPUs (AMD EPYC).", "Together these used 25 vCPU-minutes."]}}